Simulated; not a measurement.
{"formula": "Pb5Cu2(CO3)(SO4)3(OH)6", "space_group": "Pmn2_1", "property": "magnetic ground state among collinear orders", "method": {"name": "r²SCAN+rVV10", "program": "dft", "known_error": "On insulators without a U in our tests, it told rightly whether a magnet has a net moment or is an antiferromagnet in 124 of 135, missed measured ordered moments by 0.4 μB on average, and gave an order to 9 of 22 that really have none. Its competing phases and elements may have used any of our builds. Put on one zero, their energies agreed within 0.13 meV per atom in nine of ten, but about one magnetic run in fifty ended in another state."}, "notes": ["The moments are spins alone, and a site's is that within a sphere whose radius is about 0.4 of its atom's shortest bond.", "The values with spin–orbit coupling rest on a further run, with no atom moved and the spins started along c. All the others leave it out.", "r²SCAN binds monovalent Cu in oxides too weakly against divalent Cu and the metal, by about 0.1 eV for each Cu atom in our test against measurement. So it makes Cu₂O unstable against CuO and Cu, though the real one is stable.", "Without a U, the gap in r²SCAN+rVV10 of a compound with moments on an open d shell can be several times too narrow."], "caution": "Some of these results are doubtful; see the notes after them.", "structure": {"cell": {"a": 19.992, "b": 7.056, "c": 6.541}, "sites": [["Pb", "2a", 0, 0.0949, 0], ["Pb", "4b", 0.0991, 0.4127, 0.465], ["Pb", "4b", 0.1629, 0.8906, 0.4272], ["Cu", "4b", 0.2491, 0.4895, 0.2017], ["H", "4b", 0.1326, 0.6285, 0.1182], ["H", "4b", 0.1374, 0.6675, 0.7847], ["H", "4b", 0.2515, 0.2441, 0.4668], ["C", "2a", 0, 0.8426, 0.4195], ["S", "2a", 0, 0.5684, 0.9656], ["S", "4b", 0.1628, 0.1222, 0.9541], ["O", "2a", 0, 0.0151, 0.3559], ["O", "2a", 0, 0.4408, 0.1504], ["O", "2a", 0, 0.4399, 0.7849], ["O", "4b", 0.0551, 0.7547, 0.4534], ["O", "4b", 0.06, 0.6914, 0.9667], ["O", "4b", 0.1157, 0.1818, 0.1197], ["O", "4b", 0.1236, 0.101, 0.7634], ["O", "4b", 0.1609, 0.6026, 0.2368], ["O", "4b", 0.1639, 0.632, 0.6659], ["O", "4b", 0.1939, 0.9409, 1.015], ["O", "4b", 0.2159, 0.2666, 0.9296], ["O", "4b", 0.2263, 0.362, 0.4576]], "relaxed_in": "r²SCAN+rVV10", "starting_structure": "a measured one from the Crystallography Open Database"}, "values": {"magnetic_order": "antiferromagnetic", "kind_of_order_is_decided_in_this_method": true, "net_moment_μB_per_formula_unit": 0.0, "site_moments_μB": {"Cu": [0.69, -0.69]}, "with_spin_orbit": {"sizes_of_spin_moments_μB": {"Cu": 0.69}}, "without_it_on_the_same_k_points": {"sizes_of_spin_moments_μB": {"Cu": 0.69}}, "list_of_orders": [{"order": "spins opposed in all of the Cu–Cu pairs at 3.27 Å, all at 7.06 Å and all at 9.97 Å", "energy_meV_per_magnetic_atom": -3.4}, {"order": "spins opposed in all of the Cu–Cu pairs at 3.27 Å, all at 7.06 Å and none at 9.97 Å", "energy_meV_per_magnetic_atom": -3.4}, {"order": "the ground state's order (spins opposed in all of the Cu–Cu pairs at 3.27 Å, none at 7.06 Å and all at 9.97 Å)", "energy_meV_per_magnetic_atom": -3.3}, {"order": "spins opposed in all of the Cu–Cu pairs at 3.27 Å, none at 7.06 Å and none at 9.97 Å", "energy_meV_per_magnetic_atom": -3.3}, {"order": "parallel spins", "energy_meV_per_magnetic_atom": 0}]}, "ground_state": {"method": "r²SCAN+rVV10", "program": "dft", "energy_above_hull_meV_per_atom": 6}, "notes_on_the_results": {"notes": ["By their coarse meshes of k-points, the list's energies can be several meV off.", "Spins are opposed in all of the Cu–Cu pairs at 3.27 Å. The spins form alternating (101) layers, 3.1 Å apart.", "This is the lowest state found from 14 collinear starts. The list's distances and energies, per Cu, are from rougher runs with fewer k-points, on the structure relaxed from parallel spins. With the two compared states relaxed and with the full k-points, this state lies 3.8 meV per Cu below parallel spins. The order that is lowest in the list has no final run to set against this one, so the pattern of the opposed spins is in doubt. In rougher runs, whose k-points may differ, another magnetic order lies only 1.7 meV per Cu above the one that is given, and has a gap in r²SCAN+rVV10 that is about 0.4 eV narrower. The list leaves out further states, from −1.7 up."]}}